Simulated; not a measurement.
{"formula": "Hg3MoTe2F6", "space_group": "C2/m", "property": "magnetic ordering temperature, exchange couplings and magnons", "method": {"name": "r²SCAN+U+rVV10 (U = 2.7 eV on Mo) fit to collinear orders' energies, with a classical Monte Carlo", "program": "The DFT code and UppASD 6.0.2", "known_error": "On oxides and fluorides with a U it was mostly too low, and came within a quarter of the measured ordering temperature for 7 of 9 in our first test but only 1 of 11 in a second, where it gave 0.1 to 2 times the measured one, and it was far too high for a ferromagnetic iodide."}, "notes": ["These values belong to the calculated collinear order, which may well not be the real one, and another order would have others.", "The couplings are from the energies of collinear orders, with the relaxed crystal held. 10 runs were made, in cells of up to 24 atoms. The k-meshes have 24 to 30 points.", "They are fitted to E = −Σ J e·e over pairs of unit vectors, so a positive J favours parallel spins. There are 5 couplings, out to 8.8 Å, which take in those of longer bonds. They have as many terms as there are energies, so nothing tests the fit.", "The Curie–Weiss temperature is much rougher than an ordering temperature, and can have the wrong sign where couplings compete.", "A coupling's neighbours are the number of such pairs that an atom of its first site has, on average.", "With the same couplings, quantum spins S would have mean-field and Curie–Weiss temperatures (S + 1)/S times as large as these classical ones.", "With a U the couplings and magnons may still be too strong. Classical spins order too low, which can hide that in the temperature.", "The values leave out spin–orbit coupling.", "The remaining notes are on the crystal's structure and ground state.", "r²SCAN+U+rVV10 can choose the wrong magnetic order, or give one to a crystal that really has none."], "caution": "Some of these results are doubtful; see the notes after them.", "structure": {"cell": {"a": 13.592, "b": 7.293, "c": 4.9, "beta": 100.28}, "sites": [["Hg", "2a", 0, 0, 0], ["Hg", "4f", 0.25, 0.25, 0.5], ["Mo", "2d", 0, 0.5, 0.5], ["Te", "4i", 0.1989, 0, 0.1026], ["F", "4i", 0.3977, 0, 0.7311], ["F", "8j", 0.0739, 0.2961, 0.7133]], "relaxed_in": "r²SCAN+U+rVV10 (U = 2.7 eV on Mo)", "starting_structure": "a calculated one from the Alexandria database"}, "values": {"curie_temperature_K": 0.66, "mean_field_temperature_K": 0.97, "curie_weiss_temperature_K": 0.97, "model_keeps_the_order": true, "magnon_bandwidth_meV": 0.56, "mean_spins_with_what_they_induce_μB": {"Mo": 2.0}, "chief_couplings": [{"pair": "Mo–Mo", "distance_Å": 4.9, "neighbours": 2, "J_meV": 0.08}, {"pair": "Mo–Mo", "distance_Å": 7.29, "neighbours": 2, "J_meV": -0.02}, {"pair": "Mo–Mo", "distance_Å": 7.71, "neighbours": 4, "J_meV": 0.01}, {"pair": "Mo–Mo", "distance_Å": 8.46, "neighbours": 4, "J_meV": 0.0}, {"pair": "Mo–Mo", "distance_Å": 8.79, "neighbours": 4, "J_meV": 0.02}]}, "ground_state": {"method": "r²SCAN+U+rVV10", "program": "dft", "energy_above_hull_meV_per_atom": 0, "magnetic_order": "ferromagnetic", "kind_of_order_is_decided_in_this_method": false}, "notes_on_the_results": {"notes": ["All of one atom's couplings add up to: Mo +0.25 meV.", "In the model this order is stable against every small turn, so no spiral, canting or other order lies lower.", "The order's stiffness depends on distant couplings, which stand in for all longer ones, so the Monte Carlo's figure is rough.", "The magnons are from linear spin-wave theory without anisotropy, and the stiffness D of ħω = Dq² is 1.7 meV Å², the geometric mean of three principal values that run from 1.0 to 3.2. That is an exchange stiffness A of 0.01 pJ/m. But the long waves depend too much on distant couplings for that to be given as a value.", "The remaining notes are on the crystal's structure and ground state.", "The magnetic order is undecided, since the lowest states are too close to rank with confidence.", "The gap depends on the order: in r²SCAN+U+rVV10 and on the same k-points, another state, with opposed spins and no net moment, has a gap that is 0.15 eV wider.", "The gap in r²SCAN+U+rVV10 may be too narrow, but a U on Mo or W can also open a gap in a crystal that is really a metal."]}, "run_times": {"this_property": ["r²SCAN+U+rVV10 single point, 10 runs (24 atoms, spin-polarised): from 18 s (30 k-points) to 26 s (3×3×3 k-mesh) on 16 vCPUs (Intel Xeon), summing to 3.7 min.", "UppASD, classical Heisenberg Monte Carlo temperature scan with the model's ground state and spin waves (1 spin and 8 couplings per cell, supercells of some thousands of spins): 27 s on 16 vCPUs (Intel Xeon).", "Together these used 66 vCPU-minutes."]}}